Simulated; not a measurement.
{"formula": "CaNiN", "space_group": "P4/mmm", "property": "orbital make-up of the electronic states", "method": {"name": "r²SCAN, with Löwdin's projections of the states", "program": "our DFT code", "known_error": "In our tests on 61 crystals, our DFT code and VASP agreed within 0.05 eV on a centre and 1 point on a share nine times in ten, but another choice of orbitals often changes a share by 10 to 60% of itself, and typically moves a centre by 0.1 eV, or by 0.3 for an early metal's d and 0.7 for a metal's p."}, "notes": ["Our DFT code projects the states on free atoms' orbitals, made orthogonal by Löwdin's method, and our own script averages over energy, so counts and shares are approximate.", "A shell's centre is the mean energy of the middle 80% of its filled states, over all its element's atoms, and its marks are the means around their 10% and 90% points. Its count includes its share of the bonds, so a formally empty shell has one too.", "What a shell has below the lowest energy that is counted, as in the 2s bands of N, O and F, is left out, so its count can be short.", "Energies are from the valence-band top, and states are counted down to −12 eV. A shell may have gaps between its marks, so its centre is a mean and needn't be a level. Weight in a distant band can pull a mark far out, and the centre too.", "The shares of the highest filled and the lowest empty state are means over any states that are degenerate with them. Those within 0.3 eV can differ, since a flatter band nearby can outweigh that state.", "The rest of the states lies in shells that aren't named, such as most elements' outer s, or in no orbital, as between the atoms. Most metals' empty p shells aren't projected on, so their neighbours' counts and shares take in part of that weight.", "The empty d shell of Ca is projected on for the shares, and not for the counts.", "The d shell of Ca is wide enough to take in part of the neighbours' states, so its weight in the filled states can be too high.", "The remaining notes are on the crystal's structure and ground state.", "r²SCAN can choose the wrong magnetic order, or give one to a crystal that really has none."], "caution": "The crystal's structure or ground state is in some doubt; see the notes after the results.", "structure": {"cell": {"a": 3.559, "c": 3.515}, "sites": [["Ca", "1a", 0, 0, 0], ["Ni", "1d", 0.5, 0.5, 0.5], ["N", "1c", 0.5, 0.5, 0]], "relaxed_in": "r²SCAN", "starting_structure": "a calculated one from the Alexandria database"}, "values": {"filled_shells": {"Ni 3d": {"electrons_per_atom": 8.6, "centre_eV": -2.23, "lower_mark_eV": -4.7, "upper_mark_eV": -1.0}, "N 2p": {"electrons_per_atom": 4.6, "centre_eV": -4.06, "lower_mark_eV": -6.1, "upper_mark_eV": -1.2}}, "shares_within_0.3_eV_of_the_valence_band_top_percent": {"Ni 3d": 52, "N 2p": 32, "Ca 3d": 10, "the rest": 5}, "shares_within_0.3_eV_of_the_conduction_band_bottom_percent": {"Ni 3d": 49, "N 2p": 24, "Ca 3d": 19, "the rest": 8}, "shares_of_the_highest_filled_state_percent": {"Ni 3d": 49, "N 2p": 39, "Ca 3d": 6, "the rest": 6}, "shares_of_the_lowest_empty_state_percent": {"Ca 3d": 80, "Ni 3d": 5, "N 2p": 5, "the rest": 10}}, "ground_state": {"method": "r²SCAN", "program": "our DFT code", "energy_above_hull_meV_per_atom": null, "magnetic_order": "antiferromagnetic"}, "notes_on_the_results": {"notes": ["The remaining notes are on the crystal's structure and ground state.", "The crystal lies at least 23 meV per atom above another structure of this formula, a measured one (COD 1005001) in space group P4_2/mmc.", "Calculated moments can open a gap as narrow as this crystal's in one that is really a metal, as r²SCAN's do in TaSe₂, though a real gap may also be wider.", "Along its straight Ni–N chains the spins run two up and two down, with 0.47 μB within each Ni atom's sphere.", "Its energy above the hull isn't given, since the listed energies of the other structures of this formula come from searches without this order's period of four Ni atoms."]}, "run_times": {"this_property": ["Our DFT code, r²SCAN single point with density of states, 2 runs (12 atoms, 6×6×6 k-mesh, 12×12×12 k-mesh for the density of states, spin-polarised): 82 to 84 s each on 4 vCPUs (Intel Xeon).", "Of these, the runs added for the analysis of the shells (methods run: r²SCAN) used 5.6 vCPU-minutes.", "A calculation may also rest on runs that weren't added for it."]}}